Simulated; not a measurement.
{"material": "amorphous Ta₄₄Hf₃₂Y₂₄ oxide", "nominal_atomic_percent": {"Hf": 10.32, "O": 67.74, "Ta": 14.19, "Y": 7.74}, "how_its_cells_were_made": "The learned potential PET-MAD-S 1.6 cooled 6 melts of about 100 atoms (starting temperature 4300 to 4500 K) at 95 to 99 K/ps, with its pressure corrected to DFT's, to 45% of their starting temperature, and then to 300 K in a few ps. VASP, in r²SCAN+rVV10 without spin, then relaxed each glass's atoms and volume at 0 K. Springs kept the hot anions from pairing. So fast a quench leaves more disorder than a real glass has, and the composition may really crystallise or unmix.", "cell": "Number 1 of 6. One cell's values scatter about the glass's.", "atoms_in_the_cell": {"Hf": 10, "O": 67, "Ta": 14, "Y": 8}, "structure": {"method": "A learned potential's quench, last relaxed in r²SCAN+rVV10 by our DFT code.", "cubic_cell_side_angstrom": 10.851, "positions_angstrom": {"Hf": [[6.74, 2.6, 5.58], [4.41, 3.66, 2.76], [3.04, 10.31, 6.76], [9.84, 4.77, 5.5], [7.95, 7.7, 3.88], [1.24, 9.33, 3.66], [2.32, 6.09, 0.96], [7.76, 4.61, 3.23], [6.7, 0.26, 2.68], [1.13, 1.95, 4.38]], "O": [[9.93, 5.08, 3.28], [0.01, 5.87, 0.76], [6.57, 8.76, 9.19], [0.79, 3.82, 5.05], [1.35, 1.16, 10.72], [3.87, 4.47, 4.57], [8.1, 1.94, 10.58], [6.14, 3.6, 3.87], [6.22, 4.57, 6.37], [0.3, 6.44, 5.65], [0.14, 9.09, 5.45], [2.32, 8.4, 7.15], [0.11, 2.42, 2.59], [2.0, 4.8, 10.26], [0.29, 0.19, 3.75], [7.91, 10.13, 7.69], [1.09, 3.01, 8.42], [10.41, 1.49, 5.94], [5.37, 8.21, 0.9], [8.06, 7.36, 7.8], [3.97, 0.14, 0.2], [4.02, 0.37, 8.17], [0.01, 9.68, 0.86], [2.08, 1.18, 6.11], [9.18, 7.68, 10.7], [4.05, 5.71, 2.19], [9.38, 4.78, 7.39], [7.09, 0.85, 4.72], [2.26, 10.29, 2.08], [6.14, 0.57, 9.34], [3.27, 2.8, 1.03], [1.44, 10.68, 8.19], [4.65, 10.56, 3.07], [8.63, 4.57, 9.84], [6.57, 10.45, 0.82], [4.0, 6.25, 10.64], [2.79, 9.69, 4.77], [0.94, 6.53, 8.28], [3.8, 8.86, 9.59], [9.66, 8.14, 2.81], [5.08, 9.52, 6.36], [6.75, 9.17, 3.29], [0.06, 3.26, 0.08], [8.7, 0.45, 2.63], [10.25, 8.75, 8.22], [6.64, 5.86, 10.36], [1.4, 7.45, 2.65], [3.57, 7.0, 4.9], [6.06, 4.29, 1.41], [8.07, 8.88, 5.55], [8.29, 5.94, 4.81], [8.64, 3.75, 1.59], [8.82, 10.35, 10.11], [6.96, 6.42, 2.53], [4.93, 2.19, 6.48], [2.93, 2.07, 3.41], [9.88, 1.29, 8.55], [8.51, 3.36, 4.81], [1.55, 7.76, 0.08], [6.12, 3.4, 9.37], [6.15, 7.31, 5.25], [7.33, 2.07, 7.52], [5.36, 1.83, 2.16], [3.58, 2.72, 9.14], [1.68, 4.63, 2.33], [3.42, 5.34, 7.12], [5.42, 6.93, 7.54]], "Ta": [[0.63, 1.42, 7.54], [2.14, 2.85, 10.35], [8.04, 0.86, 8.82], [5.39, 9.7, 10.42], [10.61, 7.84, 1.17], [0.52, 7.86, 6.95], [6.62, 8.46, 6.86], [8.62, 8.69, 9.2], [10.69, 4.13, 1.83], [5.57, 6.34, 0.94], [5.07, 1.92, 8.3], [7.33, 3.7, 10.82], [4.71, 5.72, 5.9], [3.61, 0.81, 1.99]], "Y": [[2.03, 9.93, 10.44], [7.26, 5.34, 8.15], [3.21, 6.86, 8.69], [10.72, 4.83, 9.21], [9.97, 0.95, 0.93], [4.73, 8.71, 4.2], [1.93, 5.66, 4.29], [9.19, 10.8, 4.85]]}}, "density": {"method": "The volume that VASP's r²SCAN+rVV10 gave after the learned potential's quench.", "known_error": "It was 4% from the measured density (root mean square) in 45 oxide glasses and dense films.", "g_per_cm3": 7.93}, "thermal_conductivity": {"method": "Calculated by the harmonic theory of Allen and Feldman, in r²SCAN+rVV10 without spin, by our plane-wave PAW DFT code. That relaxed the cell's atoms again at its volume, to 0.003 eV/Å, and found its force constants by perturbation theory, at 500 eV and Γ. They were interpolated to 4×4×4 wavevectors, with the long-ranged forces of the Born charges. A mode's diffusivity sums its couplings to the others by the heat flux, and we gave that sum's delta function a Gaussian's standard deviation of 1.1 meV, which is four spacings of the lower half of the modes. The modes have Bose–Einstein statistics, and the structure is frozen at every temperature. Anharmonicity, the long free paths of sound waves, any electrons' heat and a film's interfaces are left out.", "known_error": "It usually reads low, and it failed its check on films. For about 55 bulk oxide glasses at room temperature, it gave a median 0.8 of the measured value, and 0.65 to 1.1 for eight in ten. About a quarter of those were measured as diffusivities, which we multiplied by our own heat capacities. For 19 oxide and nitride films the median was 0.8 too, but that range was 0.5 to 1.6, and it predicted the changes between one laboratory's films no better than assuming none. In–Zn and In–Ga–Zn oxides read 0.45 to 0.75, and no oxide of Hf or Zr could be checked. Other temperatures are nearly unchecked, and the cold values can be much lower still, as Si₃N₄'s was at 100 K.", "at_300_k_w_per_m_k": 0.816, "along_x_y_and_z_at_300_k_w_per_m_k": [0.857, 0.802, 0.789], "by_temperature_w_per_m_k": {"100 K": 0.416, "150 K": 0.568, "200 K": 0.679, "250 K": 0.759, "300 K": 0.816, "400 K": 0.888, "500 K": 0.928, "600 K": 0.952}}, "dielectric_response": {"method": "Perturbation theory in r²SCAN+rVV10 by our DFT code, on a shifted 2×2×2 mesh, with the ions' part from the harmonic modes at Γ. One soft mode can dominate that part in a cell.", "known_error": "These weren't themselves checked against measurements. In 356 oxide cells both constants were a median 2% above those of a method in VASP, whose static constant erred by about 25% against measured oxides. That one was 1.6 to 1.8 times too high for five of nine films with much La or Zr, and only 0.4 to 0.6 of the four highest measured constants, those of Nb₂O₅, SrTa₂O₆, LaLuO₃ and a bismuth borate.", "electronic_dielectric_constant": 4.37, "static_dielectric_constant": 22.0, "mean_born_charges_e": {"Hf": 5.21, "O": -2.52, "Ta": 6.03, "Y": 4.05}}, "run_times": ["r²SCAN+rVV10 relaxation, perturbation theory with a field and Allen–Feldman sums in our DFT code (99 atoms): 599 s on 16 vCPUs (AMD EPYC)."]}